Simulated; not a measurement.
{"formula": "TiW(PO4)3", "space_group": "R3c", "property": "piezoelectric response", "method": {"name": "r²SCAN+U (U = 1.4 eV on Ti and 3 eV on W), from the Berry phases and stresses of strained cells, the Born charges and the vibrations at Γ, at 0 K", "program": "dft", "known_error": "In our tests of r²SCAN on three crystals like wurtzite, d₃₃ was 2 to 20% from the measured one, and a soft crystal's coefficients, or those whose electrons' and atoms' parts largely cancel, can be much further off; none of those tests was on a magnet."}, "notes": ["The values leave out spin–orbit coupling.", "The remaining notes are on the crystal's structure and ground state.", "The gap in r²SCAN+U may be too narrow, but a U on Mo or W can also open a gap in a crystal that is really a metal.", "The magnetic orders were compared without spin–orbit coupling, which is strong on W, and can change which is lowest.", "r²SCAN+U can choose the wrong magnetic order, or give one to a crystal that really has none.", "A U can give moments to a compound with one d electron that really has none, as it does the metal SrVO₃, and VO₂, whose ions really pair."], "values": {"largest_longitudinal_e_C_per_m2": null, "largest_longitudinal_d_pC_per_N": null, "largest_shear_d_pC_per_N": null, "size_of_hydrostatic_d_pC_per_N": null, "largest_longitudinal_g_mV_m_per_N": null, "largest_thickness_coupling_k2_percent": null, "largest_shear_thickness_coupling_k2_percent": null, "largest_clamped_film_e31f_C_per_m2": null, "largest_harvesting_figure_GPa": null, "e_C_per_m2": null, "d_pC_per_N": null}, "structure": {"cell": {"a": 8.646, "c": 21.452}, "sites": [["Ti", "6a", 0, 0, 0.0001], ["W", "6a", 0, 0, 0.2197], ["P", "18b", 0.0035, 0.2866, 0.1098], ["O", "18b", 0.0223, 0.1931, 0.0533], ["O", "18b", 0.0278, 0.1967, 0.7716], ["O", "18b", 0.1568, 0.4665, 0.8363], ["O", "18b", 0.1662, 0.4708, 0.1163]], "relaxed_in": "r²SCAN+U (U = 1.4 eV on Ti and 3 eV on W)", "starting_structure": "a calculated one from the Materials Project"}, "ground_state": {"method": "r²SCAN+U", "program": "dft", "energy_above_hull_meV_per_atom": 7, "magnetic_order": "antiferromagnetic"}, "notes_on_the_results": {"notes": ["No reliable coefficients were found. A vibration at Γ is imaginary, at 245i cm⁻¹, so in r²SCAN+U the crystal would distort, unless zero-point motion or heat holds it. The response to a strain is given only at a minimum. That vibration's kinetic energy is 98% O. Moving the atoms along the vibration at 245i cm⁻¹ would lower the space group to Cc, or further, depending on how its components are combined."]}, "run_times": {"this_property": ["r²SCAN+U finite-difference Γ-point phonons with their ground state (34 atoms, 50 k-points, spin-polarised): 64 min on 16 vCPUs (Intel Xeon).", "r²SCAN+U single point with Berry-phase polarisation, 35 runs (34 atoms, 4×4×4 k-mesh, spin-polarised): 34 s to 2.7 min each on 16 vCPUs, summing to 54 min.", "HSE06 single point (34 atoms, 2×2×2 k-mesh, spin-polarised): 1.9 min on 16 vCPUs (AMD EPYC).", "HSE06 DFPT permittivity and Born charges with their ground state (34 atoms, 2×2×2 k-mesh, further k-points of its own for the field's response, spin-polarised): 4.4 min on 32 vCPUs (Intel Xeon).", "Together these used 34 vCPU-hours."]}}